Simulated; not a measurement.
{"formula": "CrRh5Zn4", "space_group": "P4/mmm", "property": "electric field gradients and quadrupole couplings", "method": {"name": "r²SCAN", "program": "dft", "known_error": "In our tests on 74 crystals, none a known magnet or with a U, 83 quadrupole couplings lay typically 10% from the measured ones, but small ones can be far off, and in four salts with nearly degenerate d orbitals Fe's Mössbauer splittings were mostly 1.6 to 3 times too large."}, "notes": ["The gradients are those of the magnetic state, whose order, uneven filling of the orbitals or slight distortion can give a site a gradient or an asymmetry that the structure's symmetry forbids. An NQR line leaves out the hyperfine field of that order, which would split it.", "The remaining notes are on the crystal's structure and ground state.", "r²SCAN puts the magnetic metals Cr, Fe and Co too low in energy beside many of their compounds, so one that has been made can seem unstable, most of all where that element is among its competing phases.", "r²SCAN can give a metal moments that are too large, or that the real one lacks, and can choose the wrong order."], "caution": "Some of these results are doubtful; see the notes after them.", "structure": {"cell": {"a": 2.984, "c": 14.993}, "sites": [["Cr", "1a", 0, 0, 0], ["Rh", "1d", 0.5, 0.5, 0.5], ["Rh", "2h", 0.5, 0.5, 0.0998], ["Rh", "2h", 0.5, 0.5, 0.3004], ["Zn", "2g", 0, 0, 0.2031], ["Zn", "2g", 0, 0, 0.4006]], "relaxed_in": "r²SCAN", "starting_structure": "a calculated one from the Alexandria database"}, "values": {"sites": null}, "ground_state": {"method": "r²SCAN", "program": "dft", "energy_above_hull_meV_per_atom": 17, "magnetic_order": "antiferromagnetic"}, "notes_on_the_results": {"notes": ["The gradients are for atoms at rest. Vzz is the tensor's principal value of largest size, in 10²¹ V/m², and η its asymmetry. C_Q is the size of eQVzz/h, for ⁶⁷Zn, which has spin 5/2 and Q = +122 mb (Stone, IAEA, INDC(NDS)-0833, 2021). A site's number counts its element's sites in the structure's order. None is given as a value, since a gradient at Zn didn't settle.", "The gradient at Zn1 didn't settle, since its Vzz of about 0.00 changes by 0.04 on a coarser mesh of k-points.", "At Zn2, Vzz = −0.048 along c and η = 0, so ⁶⁷Zn has C_Q = 0.141 MHz and its highest NQR line at 0.042 MHz. A coarser mesh of k-points changes it by 30%.", "Vzz at other sites: Cr +1.51, Rh1 +0.35, Rh2 −1.94, Rh3 +0.97.", "At another element's site that isn't called unsure, a coarser mesh of k-points may change the gradient by up to a quarter, or by 0.04 × 10²¹ V/m² where it is small."]}, "run_times": {"this_property": ["r²SCAN single point with electric field gradients, 2 runs (20 atoms, spin-polarised): 28 s (324 k-points) and 34 s (675 k-points) on 16 vCPUs (AMD EPYC)."]}}